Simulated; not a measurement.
{"formula": "Cm2Ti2O5S2", "space_group": "I4/mmm", "property": "band gap", "method": {"name": "HSE06, without phonons or spin–orbit coupling, but for the values that name the coupling", "program": "dft", "known_error": "We have no test on such magnets, and in our tests on four magnetic dioxides of actinides HSE06 missed the measured gap by 0.3 eV on average."}, "notes": ["Whether the gap is direct is judged in the zone of the magnetic cell, which is twice as large as the crystal's primitive cell and folds its bands.", "That is with the moments along c, and is only an estimate, since a magnet's band edges may be other states in the two methods.", "The remaining notes are on the crystal's structure and ground state.", "Nearly all the compounds of Cm from which the hull is built are copies of like elements' compounds, so a missing competing phase is likelier than usual.", "r²SCAN can choose the wrong magnetic order, or give one to a crystal that really has none."], "structure": {"cell": {"a": 3.822, "c": 23.206}, "sites": [["Cm", "4e", 0, 0, 0.3338], ["Ti", "4e", 0, 0, 0.0773], ["O", "2a", 0, 0, 0], ["O", "8g", 0, 0.5, 0.0967], ["S", "4e", 0, 0, 0.2037]], "relaxed_in": "r²SCAN", "starting_structure": "a calculated one, made by putting other elements into a structure from the Materials Project or the Crystallography Open Database, with its cell estimated from like compounds, by learned potentials and a fit to DFT's volumes"}, "values": {"band_gap_eV": 1.89, "gap_type": "direct", "least_direct_gap_eV": 1.89, "band_gap_with_spin_orbit_eV": 1.77}, "ground_state": {"method": "r²SCAN", "program": "dft", "energy_above_hull_meV_per_atom": 0, "band_gap_eV": 1.05, "band_gap_with_spin_orbit_eV": 0.93, "magnetic_order": "antiferromagnetic"}, "notes_on_the_results": {"notes": ["The gap with spin–orbit coupling is HSE06's, less the 0.12 eV that the coupling takes from the gap in r²SCAN on this structure."]}, "run_times": {"this_property": ["HSE06 single point with band energies (22 atoms, 20 k-points, bands at 3 k-points, spin-polarised): 7.2 min on 16 vCPUs (Intel Xeon)."]}}